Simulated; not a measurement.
{"fragment": "NH2", "formula": "H2N", "covered_by": "(MeCp)*, 3 in the cell, or 1.9 a nm²", "abbreviations": {"MeCp": "methylcyclopentadienyl, C6H7"}, "face": "Ir(111)", "about": "Part of a network of reactions for the thermal atomic layer deposition of Ir on itself. The slab was cut from the crystal at rev-vdW-DF2's lattice (a = 3.859 Å), and is 11.1 Å thick, with its lowest 67% of atoms held. In rev-vdW-DF2's tests of this slab with Cl, CO and an adatom, a finer k-mesh than the energies' moved an energy of adsorption by up to 0.02 eV (1.0%), a wider cell (where the site was the same) by 0.05 eV (2.3%), and more held layers by 0.06 eV (2.9%), where the percentages are of those energies' mean size.", "method": "Plane-wave PAW DFT in our DFT code. rev-vdW-DF2 made the structures and vibrations, from starts that learned potentials proposed, and r²SCAN+rVV10, optB88-vdW and RPBE are single points on those structures. optB88-vdW is close kin to rev-vdW-DF2, so their agreement shows little. RPBE has no dispersion, so it binds large fragments too weakly, to the slab and to each other. A star marks what is adsorbed. Energies are electronic, with no zero-point energy unless they say so. PET-MAD ran with D3 dispersion. The slab is Ir150, with its lowest 100 atoms held, in a cell of 1.61 nm² by 27.5 Å, with a dipole correction. Its k-mesh is 2×2 shifted for structures and 3×3 shifted for energies, which are extrapolated from a Gaussian smearing of 0.2 eV. Each energy had a search for lower electronic states. rev-vdW-DF2's also tested for a magnet, and the other methods have spin only where it found one. In a bond or a structure the slab's atoms are marked (s) and the layer's (l), and z is from the slab's highest atom under the layer alone. Atoms count as bonded within 1.22 times the sum of their covalent radii plus 0.1 Å, and hollows of different stacking aren't told apart. Wavenumbers are with the slab held still, so by the reduced mass the stretch of a bond to one of its atoms is too low, by up to about half where that atom is much the lighter. The layer is held still too, so the stretch of a heavy atom's bond to one of its light atoms can be several times too low. The layer's copies are spectators, and whatever the equation names is added to them. Every structure has that same count, which stay whole on the slab but are arranged anew, and its energy is taken against the layer alone, as its own search arranged it, which needn't be the lowest way. What is added can squeeze the spectators into the rest of a small cell, which can cost more than on a wide face at this coverage. Only a metal atom that is added, bare or in a complex, may bond to spectators, and not if one of its ligands is their like. Any other bond to one counts as another species, and so as another step. Whether such a layer would form, or last at a process's temperature, isn't tested here.", "the_layer_alone_in_rev-vdW-DF2": {"copies_by_their_bonds": {"C to 1 Ir (×5)": 3}}, "known_errors": ["Against 9 binding energies of H, O and small molecules on Ru, Rh and Ir, derived from measurements, the mean absolute error was 0.33 eV (29% of the mean size) in rev-vdW-DF2, 0.49 (43%) in r²SCAN+rVV10, 0.33 (29%) in optB88-vdW and 0.29 (25%) in RPBE. In rev-vdW-DF2, all of them were too strong. RPBE's error is mostly that of NH₃ and two alkanes, which it binds too weakly or not at all. In rev-vdW-DF2, 7 differences between them of over 0.2 eV (0.61 on average) were 25% off, and 100% had the right sign. So rev-vdW-DF2 missed our pass mark (0.2 eV and 25%, with differences under 50% off and 85% right in sign). Trends between faces are barely tested. No measured case had a halogen, a precursor or a large ligand, or was on Mo or a compound.", "That check is of clean faces. Among spectators only two values were checked, water's binding among O on Ru and CO's barrier to burning among O on Rh (with 0.44 of a layer, against the measured 0.5), and the mean absolute error was 0.18 eV (20% of the mean size) in rev-vdW-DF2, 0.33 (37%) in r²SCAN+rVV10, 0.18 (21%) in optB88-vdW and 0.27 (30%) in RPBE. These are too few for a pass.", "A lower arrangement may exist. A fragment that is no step's reactant has seldom had such a start.", "Of 161 random states and tops on covered faces, a search twice as long from another seed found one lower by over 0.1 eV for 29 (18%), by 1.12 eV at most, and only a higher one for 25. It found one for 1 of the 2 that had none.", "In 14 random cases with no spin in the narrower cells, VASP's r²SCAN+rVV10 gave the saddles' heights over their two ends within 0.008 eV of this program's on average (1.0% of their mean size), and 0.04 eV at worst."], "search": "The learned potential PET-MAD relaxed 56 starts, and then 32 changes to the lowest. Some were set aside, as a spectator broke up (4 starts); it bonded to a spectator (1 start). Another learned potential relaxed the lowest again. DFT relaxed 4 of the proposed structures.", "reaction": "NH3(g) → NH2* + 0.5 H2(g)", "its_energy_eV": {"covered": {"rev-vdW-DF2": -0.2, "r²SCAN+rVV10": -0.29, "optB88-vdW": -0.2, "RPBE": 0.44, "range": "0.73 eV, 258% of their mean size (0.09 eV without RPBE)", "signs": "differ, but only by RPBE's"}, "clean": {"rev-vdW-DF2": -0.5, "r²SCAN+rVV10": -0.61, "optB88-vdW": -0.47, "RPBE": 0.08}}, "rise_from_the_clean_face_eV": {"rev-vdW-DF2": 0.31, "r²SCAN+rVV10": 0.32, "optB88-vdW": 0.27, "RPBE": 0.36, "range": "0.09 eV, 29% of their mean size (0.05 eV without RPBE)", "signs": "agree"}, "in_rev-vdW-DF2": {"bonded": "N to 2 Ir", "bonded_on_the_clean_face": "N to 2 Ir", "bonds_to_the_slab_Å": {"N1–Ir(s)": [2.1, 2.11]}, "own_bonds_Å": {"N1–H2": 1.02, "N1–H3": 1.02}, "bader_charge_e": -0.25, "bader_charges_e": {"N1": -0.97, "H2": 0.36, "H3": 0.36}, "work_function_eV": {"the_layer_alone": 4.01, "with_it": 3.79}, "wavenumbers_cm-1": "222 322 485 694 747 767 1469 3314 3418", "to_the_nearest_spectators_Å": ["H3–H(l) 2.72", "N1–H(l) 2.92", "H2–H(l) 3.34"], "structure_Å": "N1 0.00 0.00 1.51; H2 0.00 0.84 2.10; H3 -0.01 -0.84 2.09; Ir(s) -1.35 0.04 -0.11; Ir(s) 1.35 0.05 -0.11; H(l) 0.53 -3.49 2.38; H(l) -2.60 0.17 2.83; H(l) 2.04 3.48 2.40"}, "notes": ["Some of the clean face's values are from a cell of another width."], "run_times": ["a search for a fragment's layers with the learned potential PET-MAD (241 atoms): 2,875 s on 16 vCPUs (AMD EPYC).", "anneals by molecular dynamics, and relaxations with a learned potential, and not DFT (189 atoms): 151 s on one shared H100.", "relaxations with a learned potential, and not DFT, 2 runs (189 to 192 atoms): 1 to 2 s each on one shared H100.", "rev-vdW-DF2 relaxation of a slab in our DFT code, 9 runs (189 to 192 atoms): 233 to 703 s each on 16 vCPUs (AMD EPYC, Intel Xeon).", "a run of our DFT code that needed more memory, 3 runs (189 to 192 atoms): 253 to 468 s each on 16 vCPUs (AMD EPYC, Intel Xeon).", "rev-vdW-DF2 single point on a slab in our DFT code, with a search for lower electronic states, 3 runs (189 to 192 atoms): 839 to 935 s each on 32 vCPUs (AMD EPYC, Intel Xeon).", "a search for a fragment's poses with the learned potential PET-MAD (153 atoms): 178 s on 16 vCPUs (AMD EPYC).", "a search for a fragment's poses among spectators with the learned potential PET-MAD (192 atoms): 704 s on 16 vCPUs (Intel Xeon).", "r²SCAN+rVV10 single point on a slab in our DFT code, with a search for lower electronic states, 2 runs (189 to 192 atoms): 739 to 792 s each on 16 vCPUs (AMD EPYC).", "optB88-vdW single point on a slab in our DFT code, with a search for lower electronic states, 2 runs (189 to 192 atoms): 238 to 256 s each on 16 vCPUs (AMD EPYC).", "RPBE single point on a slab in our DFT code, with a search for lower electronic states, 2 runs (189 to 192 atoms): 256 to 416 s each on 16 vCPUs (AMD EPYC, Intel Xeon).", "rev-vdW-DF2 single point on a slab in our DFT code, with a search for lower electronic states (189 atoms): 169 s on 16 vCPUs (AMD EPYC).", "rev-vdW-DF2 force constants of an adsorbate by finite differences in our DFT code (192 atoms): 1,202 s on 16 vCPUs (AMD EPYC)."]}